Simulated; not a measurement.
{"formula": "Rb2P3", "space_group": "Fmmm", "property": "Seebeck coefficient against doping and temperature", "of": {"carriers": "holes"}, "method": {"name": "Boltzmann equation at a constant relaxation time, on r²SCAN's bands with spin–orbit coupling and without rVV10", "program": "The DFT code and BoltzTraP2 26.3.1", "known_error": "In our tests on 18 doped crystals with gaps under 1 eV in r²SCAN, it missed 76 measured coefficients by 24 μV/K in the median, and nine in ten by under 100."}, "notes": ["BoltzTraP2 interpolated the bands from 123 k-points that symmetry leaves distinct, and misses further points near the edges by about 3 meV.", "Each mass is that of one parabolic band with as many holes and the same conductivity or Seebeck coefficient. Those are of the holes alone, and count the undoped crystal's own among them.", "The values without an axis are for grains of all orientations side by side.", "While one sign of carrier conducts, the coefficient depends on how the relaxation time changes with energy, and not on its length. The second set of values has scattering in proportion to the density of states, which in doped crystals missed measurements by more, nearly always falling short, and sometimes had the wrong sign.", "The highest power factor is sought among the dopings of 10¹⁷ to 10²¹ per cm³ that give the coefficient the carriers' own sign, and leave the Fermi level within 0.5 eV of the gap.", "Doping only moves the Fermi level in the static crystal's bands, which is crude at 10²¹ per cm³. Phonon drag and polarons are left out, and whether the crystal can be so doped or so heated isn't calculated."], "caution": "Some of these results are doubtful; see the notes after them.", "values": {"net_doping_per_cm3": [1e+18, 1e+19, 1e+20, 1e+21], "seebeck_coefficient_microvolt_per_K": {"300 K": [478, 283, 115, 33], "600 K": [576, 379, 194, 65], "900 K": [519, 440, 250, 93]}, "seebeck_coefficient_with_scattering_by_density_of_states_microvolt_per_K": {"300 K": [419, 227, 68, -1], "600 K": [509, 312, 128, -3], "900 K": [429, 366, 176, 17]}, "seebeck_coefficient_by_axis_microvolt_per_K": {"a": {"300 K": [483, 289, 123, 37], "600 K": [589, 393, 208, 67], "900 K": [558, 453, 262, 99]}, "b": {"300 K": [477, 282, 114, 35], "600 K": [576, 379, 194, 70], "900 K": [588, 441, 251, 95]}, "c": {"300 K": [472, 277, 106, 7], "600 K": [556, 359, 170, 32], "900 K": [273, 408, 220, 69]}}, "conductivity_over_relaxation_time_1e18_per_ohm_m_s": {"300 K": [0.032, 0.32, 2.9, 18], "600 K": [0.027, 0.27, 2.5, 16], "900 K": [0.025, 0.22, 2.0, 13]}, "conductivity_over_relaxation_time_by_axis_1e18_per_ohm_m_s": {"a": {"300 K": [0.025, 0.25, 2.4, 19], "600 K": [0.023, 0.23, 2.2, 16], "900 K": [0.022, 0.19, 1.9, 13]}, "b": {"300 K": [0.053, 0.52, 4.8, 29], "600 K": [0.045, 0.44, 4.1, 26], "900 K": [0.039, 0.35, 3.3, 22]}, "c": {"300 K": [0.019, 0.19, 1.6, 5.5], "600 K": [0.015, 0.14, 1.3, 5.2], "900 K": [0.014, 0.1, 0.93, 4.5]}}, "undoped_seebeck_coefficient_microvolt_per_K": {"600 K": -150, "900 K": -78}, "undoped_seebeck_coefficient_with_scattering_by_density_of_states_microvolt_per_K": {"600 K": -280, "900 K": -152}, "undoped_seebeck_coefficient_by_axis_microvolt_per_K": {"a": {"600 K": 81, "900 K": 21}, "b": {"600 K": 335, "900 K": 267}, "c": {"600 K": -653, "900 K": -462}}, "undoped_conductivity_over_relaxation_time_1e18_per_ohm_m_s": {"600 K": 0.00033, "900 K": 0.013}, "undoped_conductivity_over_relaxation_time_by_axis_1e18_per_ohm_m_s": {"a": {"600 K": 0.00021, "900 K": 0.01}, "b": {"600 K": 0.00034, "900 K": 0.014}, "c": {"600 K": 0.00042, "900 K": 0.016}}, "undoped_carriers_of_each_sign_per_cm3": {"600 K": 5000000000000000.0, "900 K": 2.8e+17}, "fermi_level_below_the_valence_band_top_eV": {"300 K": [-0.08, -0.02, 0.07, 0.29], "600 K": [-0.22, -0.1, 0.04, 0.26], "900 K": [-0.39, -0.21, -0.02, 0.23]}, "conductivity_mass_in_electron_masses": {"300 K": [0.87, 0.88, 0.96, 1.6], "600 K": [1.0, 1.0, 1.1, 1.8], "900 K": [1.3, 1.3, 1.4, 2.1]}, "seebeck_mass_in_electron_masses": {"300 K": [0.88, 0.89, 0.92, 1.1], "600 K": [0.95, 0.95, 0.98, 1.1], "900 K": [1.0, 1.0, 1.0, 1.1]}, "highest_power_factor_over_relaxation_time_1e10_W_per_m_K2_s": {"300 K": 4.0, "600 K": 10, "900 K": 15}, "doping_at_that_power_factor_per_cm3": {"300 K": 7e+19, "600 K": 2e+20, "900 K": 3e+20}, "seebeck_coefficient_at_that_power_factor_microvolt_per_K": {"300 K": 136, "600 K": 144, "900 K": 164}, "gap_of_these_bands_eV": 0.97}, "structure": {"cell": {"a": 8.931, "b": 9.609, "c": 14.53}, "sites": [["Rb", "8f", 0.25, 0.25, 0.25], ["Rb", "8h", 0, 0.22, 0], ["P", "8i", 0, 0, 0.3508], ["P", "16n", 0.2083, 0, 0.4259]], "relaxed_in": "r²SCAN+rVV10", "starting_structure": "a measured one from the Crystallography Open Database"}, "ground_state": {"method": "r²SCAN+rVV10", "program": "dft", "energy_above_hull_meV_per_atom": 0, "magnetic_order": "none"}, "notes_on_the_results": {"notes": ["The undoped crystal's own electrons and holes change the coefficient by 10 μV/K or more up to 10¹⁸ per cm³ at 900 K, and the second set's often at heavier doping and lower temperature too. Those values hang on the gap, and on giving electrons and holes the same relaxation time. r²SCAN usually makes a gap too narrow. HSE06 gives these bands a gap of 1.35 eV.", "The bands have a gap of 0.97 eV, against a gap of 0.97 eV without spin–orbit coupling.", "Within 0.3 eV of their top, the valence bands have maxima at the zone-boundary point k = (0, 1, 0) (one valley). Here k is in the reciprocal axes of the conventional cell. Valleys with a barrier of under 15 meV between them count as one.", "The undoped values hang on the gap, and the coefficient above all on the assumption that electrons and holes have the same relaxation time. At 600 K they hold only for a perfect crystal, since a real one's defects can outnumber so few carriers. At 300 K the gap is too wide for the sums to give them.", "The remaining notes are on the crystal's structure and ground state.", "At its size, the gap in r²SCAN+rVV10 is typically 20 to 40% too narrow, by our tests, and can be under half the real one."]}, "run_times": {"this_property": ["r²SCAN single point, 2 runs (10 atoms): 9 s (32 k-points) and 14 s (147 k-points) on 4 vCPUs (AMD EPYC).", "r²SCAN single point with band energies, 2 runs (10 atoms, 32 k-points): 5 s (bands at 19 k-points) and 14 s (bands at 65 k-points) on 4 vCPUs (AMD EPYC).", "r²SCAN+SOC single point with band energies, 3 runs (10 atoms, 32 k-points): from 9 s (bands at 32 k-points) to 18 s (bands at 82 k-points) on 16 vCPUs (Intel Xeon), summing to 37 s.", "BoltzTraP2, band interpolation and Boltzmann transport (10 atoms, 6 bands, 123 irreducible k-points): 3 s on 4 vCPUs (Intel Xeon).", "BoltzTraP2, band interpolation and search for valleys (10 atoms, 6 bands, 123 irreducible k-points): 2 s on 4 vCPUs (Intel Xeon).", "Together these used 13 vCPU-minutes."]}}